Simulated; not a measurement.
{"material": "amorphous SiO₂/largely crystalline HfO₂ with an oxide layer of 50% Ge and 50% Sr", "family": "dipole layers between amorphous silica and largely crystalline hafnia", "design": {"dopant": "Ge", "codopant": "Sr", "share": 50}, "added_cations_1e14_per_cm2": {"Ge": 3.63, "Sr": 3.63}, "method": "Learned potentials made this structure. NEP89 quenched the two films, and PET-MAD relaxed them, and then, with every mass set to 25 u, melted the middle of the stack at 5000 K, held it at 3200 K for 4.5 ps, cooled it to 1400 K in 9 ps and then to 100 K, and relaxed it. r²SCAN at 500 eV (PAW, Γ point, dipole correction) then relaxed it for up to 12 steps, towards 0.12 eV/Å. Atoms tagged 0 stayed where the potentials put them, and those tagged 2 moved as one body. The undoped stacks' and crystalline oxides' values were calculated beforehand in the DFT code, with the same PAW files. A threshold shift is the vacuum step of a blank, which is the same stack with a layer of HfO₂, less this stack's.", "check_against_measurements": "This method missed its check: for six elements, differences between mean shifts were 0.32 V off, where 0.25 was allowed and predicting no change gives 0.44. That supports a large change's direction, and not its size. The other quantities are unchecked. No measured shift was compared for Ge. Measured with Sr alone, in other stacks: the most negative of five caps of unknown dose (Kirsch et al., Applied Physics Letters, 2008), whose shifts were 0.25 to 0.6 V in size (Sivasubramani et al., VLSI Symposium 2007).", "limits": "There is no silicon channel, gate metal or fixed charge, and the layer was put at the interface by hand. The potentials have no explicit long-range electrostatics. PET-MAD's energies favour large dipoles more than r²SCAN's do, so it probably exaggerates differences between layers. The slab's free faces can set its gap. The melt's height is fixed by an assumed volume for each oxide, which the added thickness mostly repeats.", "note": "This is one small glass. Its step scatters from glass to glass by 0.6 to 1.2 V, depending on the layer, so only the mean of many is a prediction. A state's shares are as the DFT code divides it among the atoms, and another division would give other shares.", "zero_of_the_shifts": "The blank only adds HfO₂ to HfO₂, which should shift nothing, yet its vacuum step lies 0.26 ± 0.05 V from that of the stack with no layer, for an unknown cause. So the zero of these shifts is unsure by about that much, and those from the blank were mostly more negative than the measured ones.", "threshold_shift_of_all_cells_V": {"mean": -0.64, "standard_error": 0.074, "cells": 128, "mean_from_the_stack_with_no_layer": -0.375}, "r2SCAN": {"vacuum_step_hafnia_less_silica_eV": -0.778, "slab_gap_eV": 3.734, "highest_filled_state_shares": {"Si": 0.0, "O": 0.94, "Hf": 0.01, "Ge": 0.04, "Sr": 0.01}, "lowest_empty_state_shares": {"Si": 0.05, "O": 0.58, "Hf": 0.1, "Ge": 0.22, "Sr": 0.05}, "threshold_shift_V": -0.823, "largest_force_left_eV_per_angstrom": 0.116, "dopants": {"Ge": {"effective_coordination_number": 3.86, "oxygen_bond_angstrom": 1.76, "share_of_its_oxygens_on_Si": 0.2, "share_of_its_oxygens_on_Hf": 0.6}, "Sr": {"effective_coordination_number": 5.07, "oxygen_bond_angstrom": 2.525, "share_of_its_oxygens_on_Si": 0.43, "share_of_its_oxygens_on_Hf": 0.43}}, "Si_O_Si_bridges": 45, "oxygens_on_one_Si": 6, "O_O_bonds": 0}, "structure_from_the_learned_potentials": {"cell_angstrom": [10.5, 10.5, 29.0], "elements": "Si Si Si Si O Si O O O O O O O O Si O Si O O O O Si Si O Si O Si Si O Si O Si O O Si O O Si Si O Si O O O Si O Si O O O O O O O O Si O O O Si O O O O O O Si O O O Si O O O O Hf Hf Hf O O Hf O Hf O Hf O O Hf O O Hf Hf O O Hf Hf O O Hf Hf O O O O Hf O O Hf O Hf O O Hf O O O O O O O Hf O O O O Hf Hf O O O O O Hf Hf O O O O O O O O Hf Hf Ge Ge O Sr O Sr O O O O O Sr Ge O O Ge O O O Sr", "tags": "10110101010010101001100110010000001010010001110011011111001011010101111012222222211112211112212111111122111221212121221211121121221112221212222211111111111111111111", "positions_angstrom": [[0.862, 10.073, 11.32], [0.029, 0.477, 6.339], [0.637, 2.996, 12.539], [2.303, 1.896, 10.241], [0.359, 4.674, 5.7], [8.156, 3.036, 11.58], [9.82, 3.483, 7.722], [7.644, 1.454, 11.79], [0.684, 6.24, 7.909], [7.865, 9.151, 11.927], [0.181, 1.954, 5.687], [3.672, 9.9, 7.991], [6.803, 6.871, 11.137], [10.15, 7.222, 5.71], [4.097, 4.123, 9.531], [7.643, 7.976, 5.788], [10.13, 6.519, 9.22], [6.54, 6.491, 7.587], [8.519, 3.264, 5.419], [4.305, 9.77, 10.67], [8.666, 6.515, 12.513], [5.299, 6.483, 8.598], [2.772, 0.63, 7.389], [1.113, 2.769, 10.955], [8.444, 0.105, 11.358], [7.267, 3.893, 7.641], [9.726, 9.904, 8.86], [2.309, 6.548, 10.427], [4.418, 3.445, 8.09], [9.18, 8.419, 6.215], [9.658, 9.838, 5.539], [4.358, 3.107, 6.52], [4.987, 6.878, 5.508], [2.139, 1.494, 8.618], [7.121, 5.825, 12.461], [1.559, 10.446, 6.547], [1.079, 8.813, 12.314], [0.732, 6.16, 6.279], [6.57, 6.749, 5.998], [5.228, 7.981, 9.156], [3.713, 6.039, 6.171], [9.44, 8.628, 7.834], [3.912, 6.239, 7.775], [3.7, 2.767, 10.395], [3.94, 8.988, 9.357], [2.82, 6.919, 11.986], [8.556, 4.02, 8.596], [9.779, 0.637, 7.783], [1.008, 1.999, 13.754], [6.141, 6.352, 13.585], [2.232, 6.563, 5.778], [0.528, 9.667, 9.767], [5.348, 5.205, 9.657], [9.978, 0.251, 11.902], [8.363, 3.221, 9.982], [8.266, 7.618, 11.357], [7.074, 5.351, 5.348], [8.817, 5.601, 8.919], [7.163, 4.222, 12.122], [9.993, 3.36, 6.11], [0.707, 6.314, 10.417], [2.128, 0.553, 11.187], [3.708, 4.437, 5.823], [9.251, 7.709, 10.095], [3.584, 1.677, 6.431], [8.052, 5.159, 16.258], [7.146, 3.866, 6.016], [2.875, 5.12, 9.936], [2.705, 7.881, 9.59], [8.47, 10.384, 9.765], [1.97, 7.737, 13.134], [5.812, 2.971, 5.786], [0.836, 2.87, 19.758], [0.81, 6.66, 23.599], [7.813, 6.66, 23.592], [4.313, 0.041, 22.122], [6.062, 2.706, 23.222], [7.812, 0.043, 22.123], [6.062, 4.176, 21.829], [9.565, 6.705, 21.636], [9.562, 2.705, 23.229], [6.177, 8.382, 17.967], [4.366, 9.556, 18.257], [7.811, 0.337, 19.909], [0.79, 9.662, 18.253], [6.064, 6.704, 21.636], [9.563, 4.176, 21.838], [4.214, 4.344, 18.393], [1.206, 9.983, 16.0], [4.32, 5.564, 20.014], [7.866, 9.611, 18.271], [7.813, 5.291, 22.119], [7.808, 3.853, 23.649], [0.812, 5.55, 19.992], [0.813, 5.293, 22.125], [7.565, 3.95, 17.77], [2.548, 3.068, 17.866], [10.098, 6.022, 17.855], [0.865, 4.349, 18.296], [2.531, 1.713, 19.54], [3.055, 4.408, 15.141], [4.22, 2.89, 19.868], [2.559, 1.456, 21.639], [2.561, 9.429, 21.838], [9.533, 1.847, 19.494], [9.701, 0.559, 17.926], [7.814, 8.127, 19.794], [0.81, 0.043, 22.125], [6.064, 1.453, 21.639], [6.153, 6.891, 19.48], [2.559, 6.707, 21.641], [7.691, 2.826, 19.583], [4.312, 5.292, 22.12], [1.268, 6.778, 14.212], [4.314, 6.658, 23.595], [9.552, 8.551, 18.058], [9.561, 9.428, 21.833], [4.313, 3.851, 23.647], [4.384, 0.305, 19.982], [6.063, 9.425, 21.832], [5.954, 1.774, 19.567], [0.8, 0.338, 19.965], [7.866, 5.607, 19.774], [0.812, 1.411, 23.6], [9.587, 3.388, 18.047], [9.543, 7.038, 19.538], [2.562, 2.705, 23.225], [5.879, 5.582, 17.906], [7.811, 9.102, 23.65], [0.809, 9.103, 23.65], [2.417, 8.276, 17.562], [2.583, 5.595, 18.045], [2.526, 6.955, 19.508], [2.561, 7.956, 23.226], [4.313, 9.1, 23.649], [0.812, 3.853, 23.652], [0.898, 8.144, 19.688], [7.812, 1.41, 23.599], [4.244, 8.047, 19.581], [4.312, 1.409, 23.594], [2.562, 4.178, 21.836], [9.562, 1.456, 21.642], [6.063, 7.954, 23.222], [9.561, 7.954, 23.222], [2.637, 8.986, 15.855], [6.519, 1.07, 16.228], [0.361, 4.811, 15.79], [5.15, 8.484, 12.348], [5.26, 1.402, 15.167], [6.671, 7.182, 15.778], [2.642, 0.302, 18.111], [5.965, 0.478, 17.941], [1.196, 4.479, 12.914], [4.27, 9.454, 16.199], [3.013, 8.568, 14.107], [9.699, 0.907, 15.364], [1.617, 5.046, 14.514], [9.501, 3.135, 12.441], [7.598, 10.134, 16.158], [9.577, 6.046, 16.127], [5.712, 3.045, 17.875], [9.084, 7.516, 15.478], [7.748, 2.319, 16.454], [3.022, 2.036, 15.393]]}, "structure_after_r2SCAN": {"cell_angstrom": [10.5, 10.5, 29.0], "elements": "Si Si Si Si O Si O O O O O O O O Si O Si O O O O Si Si O Si O Si Si O Si O Si O O Si O O Si Si O Si O O O Si O Si O O O O O O O O Si O O O Si O O O O O O Si O O O Si O O O O Hf Hf Hf O O Hf O Hf O Hf O O Hf O O Hf Hf O O Hf Hf O O Hf Hf O O O O Hf O O Hf O Hf O O Hf O O O O O O O Hf O O O O Hf Hf O O O O O Hf Hf O O O O O O O O Hf Hf Ge Ge O Sr O Sr O O O O O Sr Ge O O Ge O O O Sr", "tags": "10110101010010101001100110010000001010010001110011011111001011010101111012222222211112211112212111111122111221212121221211121121221112221212222211111111111111111111", "positions_angstrom": [[0.923, 10.127, 11.273], [0.029, 0.477, 6.339], [0.766, 3.203, 12.316], [2.321, 1.95, 10.194], [0.359, 4.674, 5.7], [8.227, 3.042, 11.577], [9.82, 3.483, 7.722], [7.737, 1.46, 11.812], [0.684, 6.24, 7.909], [7.943, 9.125, 11.927], [0.181, 1.954, 5.687], [3.672, 9.9, 7.991], [6.929, 6.843, 11.005], [10.15, 7.222, 5.71], [4.11, 4.119, 9.521], [7.643, 7.976, 5.788], [10.146, 6.5, 9.207], [6.54, 6.491, 7.587], [8.519, 3.264, 5.419], [4.112, 9.733, 10.645], [8.721, 6.486, 12.47], [5.299, 6.483, 8.598], [2.772, 0.63, 7.389], [1.101, 2.88, 10.731], [8.514, 0.099, 11.388], [7.267, 3.893, 7.641], [9.726, 9.904, 8.86], [2.306, 6.516, 10.292], [4.418, 3.445, 8.09], [9.18, 8.419, 6.215], [9.658, 9.838, 5.539], [4.358, 3.107, 6.52], [4.987, 6.878, 5.508], [2.139, 1.494, 8.618], [7.165, 5.816, 12.372], [1.559, 10.446, 6.547], [1.175, 8.813, 12.164], [0.732, 6.16, 6.279], [6.57, 6.749, 5.998], [5.18, 7.963, 9.205], [3.713, 6.039, 6.171], [9.44, 8.628, 7.834], [3.912, 6.239, 7.775], [3.734, 2.777, 10.403], [3.848, 8.946, 9.319], [2.969, 6.934, 11.757], [8.556, 4.02, 8.596], [9.779, 0.637, 7.783], [1.338, 2.263, 13.478], [6.179, 6.443, 13.433], [2.232, 6.563, 5.778], [0.562, 9.752, 9.73], [5.346, 5.209, 9.663], [10.044, 0.249, 11.938], [8.384, 3.207, 9.972], [8.359, 7.601, 11.325], [7.074, 5.351, 5.348], [8.817, 5.601, 8.919], [7.217, 4.211, 12.102], [9.993, 3.36, 6.11], [0.715, 6.262, 10.394], [2.124, 0.675, 11.201], [3.708, 4.437, 5.823], [9.343, 7.738, 10.071], [3.584, 1.677, 6.431], [8.548, 5.497, 15.656], [7.146, 3.866, 6.016], [2.848, 5.083, 9.812], [2.607, 7.844, 9.402], [8.492, 10.377, 9.795], [2.21, 7.825, 12.897], [5.812, 2.971, 5.786], [1.297, 3.205, 19.154], [1.282, 7.017, 22.985], [8.286, 7.016, 22.978], [4.786, 0.398, 21.508], [6.535, 3.062, 22.608], [8.285, 0.399, 21.509], [6.535, 4.533, 21.215], [10.037, 7.061, 21.022], [10.034, 3.062, 22.615], [6.627, 8.72, 17.388], [4.847, 9.89, 17.693], [8.272, 0.7, 19.32], [1.228, 9.988, 17.693], [6.536, 7.06, 21.022], [10.036, 4.533, 21.224], [4.678, 4.68, 17.761], [1.627, 10.257, 15.479], [4.791, 5.905, 19.385], [8.329, 9.958, 17.713], [8.286, 5.647, 21.505], [8.281, 4.21, 23.035], [1.287, 5.896, 19.381], [1.285, 5.649, 21.511], [8.006, 4.252, 17.123], [3.005, 3.375, 17.264], [10.593, 6.375, 17.265], [1.321, 4.662, 17.683], [2.988, 2.056, 18.929], [3.534, 4.484, 14.561], [4.678, 3.247, 19.255], [3.032, 1.813, 21.025], [3.034, 9.786, 21.224], [9.978, 2.207, 18.904], [10.133, 0.884, 17.361], [8.272, 8.479, 19.192], [1.283, 0.4, 21.511], [6.537, 1.81, 21.025], [6.612, 7.216, 18.878], [3.031, 7.064, 21.027], [8.116, 3.184, 18.966], [4.785, 5.648, 21.506], [1.701, 6.871, 14.069], [4.787, 7.014, 22.981], [10.001, 8.881, 17.457], [10.034, 9.784, 21.219], [4.786, 4.207, 23.033], [4.856, 0.652, 19.369], [6.536, 9.782, 21.218], [6.4, 2.135, 18.958], [1.268, 0.692, 19.36], [8.34, 5.965, 19.191], [1.284, 1.767, 22.986], [10.013, 3.728, 17.489], [10.009, 7.378, 18.938], [3.035, 3.061, 22.611], [6.371, 5.906, 17.303], [8.284, 9.458, 23.036], [1.282, 9.459, 23.036], [2.868, 8.563, 17.038], [3.046, 5.914, 17.42], [2.977, 7.274, 18.897], [3.034, 8.312, 22.612], [4.786, 9.456, 23.035], [1.285, 4.21, 23.038], [1.355, 8.49, 19.114], [8.285, 1.767, 22.984], [4.697, 8.386, 18.998], [4.784, 1.765, 22.98], [3.035, 4.534, 21.222], [10.034, 1.813, 21.028], [6.535, 8.31, 22.608], [10.034, 8.311, 22.608], [3.055, 9.258, 15.382], [6.98, 1.346, 15.617], [0.804, 4.909, 15.407], [5.311, 8.522, 12.143], [5.762, 1.656, 14.508], [7.27, 7.603, 15.256], [3.108, 0.627, 17.506], [6.44, 0.808, 17.34], [1.313, 4.706, 12.58], [4.681, 9.811, 15.616], [3.32, 8.735, 13.682], [10.117, 1.129, 14.826], [2.039, 5.109, 14.13], [9.613, 3.176, 12.38], [8.027, 10.377, 15.562], [10.106, 6.323, 15.54], [6.144, 3.355, 17.229], [9.684, 7.802, 14.852], [8.204, 2.599, 15.852], [3.49, 2.135, 14.95]]}, "run_times": ["melt and quench of 2 cells with the learned potential PET-MAD, 64 runs (164 atoms): 3,518 to 6,139 s each on 4 vCPUs (AMD EPYC).", "r²SCAN relaxation, 128 runs (164 atoms): 112 to 991 s each on 16 vCPUs (AMD EPYC, Intel Xeon).", "HSE06 single point, 4 runs (164 atoms): 433 to 729 s each on 16 vCPUs (AMD EPYC, Intel Xeon)."]}